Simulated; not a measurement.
{"formula": "WRu3", "space_group": "P-6m2", "property": "dilute substitutional solute", "of": {"solute": "Sn"}, "method": {"name": "r²SCAN supercell, relaxed in a fixed cell and corrected for its strain", "program": "dft", "known_error": "In pure non-magnetic metals, plain r²SCAN missed 22 measured heats of solution by 0.13 eV on average and up to 0.5, 32 changes of volume by 0.6 Å³ and up to 3.8, with transition metals' the worst, and 18 bindings with a vacancy by 0.07 eV and up to 0.2, and all three heats at saturation were 0.3 to 0.7 eV too high; no compound was checked."}, "notes": ["One atom of Sn took the place of one of Ru or W in a supercell of 48 atoms that repeats every 9.5 Å, and the atoms were relaxed in the fixed cell. Each of three unlike sites was calculated.", "No site between the atoms was calculated. Each relaxation kept its starting symmetry, so a lower form with less would have been missed. Zero-point motion and the entropy of vibrations are left out.", "An element's sites are numbered in the order in which the structure lists them.", "The values leave out spin–orbit coupling."], "caution": "The crystal's structure or ground state is in some doubt; see the notes after the results.", "values": {"replaces": "Ru", "site": ["Ru", "1b", 0, 0, 0.5], "heat_of_solution_from_its_element_eV": 0.08, "chemical_potential_of_the_replaced_atom_for_that_heat_from_its_element_eV": -0.06, "heat_of_solution_at_saturation_eV": 0.29, "change_of_volume_Å3_per_solute_atom": 6.0}, "structure": {"cell": {"a": 2.737, "c": 8.707}, "sites": [["W", "1a", 0, 0, 0], ["Ru", "1b", 0, 0, 0.5], ["Ru", "2h", "1/3", "2/3", 0.2563]], "relaxed_in": "r²SCAN", "starting_structure": "an ordered model of a disordered alloy, made by putting other elements into a structure from the Materials Project or the Crystallography Open Database and relaxing it with the learned potential PET-OMat"}, "ground_state": {"method": "r²SCAN", "program": "dft", "energy_above_hull_meV_per_atom": 131, "magnetic_order": "none"}, "notes_on_the_results": {"notes": ["Its heat of solution on Ru1 is 0.08 eV, counted from grey Sn (space group Fd-3m). That is for the growth of the host that favours the solute most, with a chemical potential, counted from the element at 0 K, of −0.06 eV for Ru, in equilibrium with elemental W. It would be 0.52 eV on Ru2 and 0.70 eV on W, in the growth that favours each. At saturation the heat on Ru1 is 0.29 eV, with chemical potentials, counted from the elements at 0 K, of −0.21 eV for Sn and −0.06 eV for Ru, in equilibrium with elemental W and solid Ru₃Sn₇ from the Materials Project. The higher that is, the less dissolves. The host lies 128 meV per atom above its competing phases, which set the chemical potentials. Its own atoms' are on average that much higher, and one element's may be several times that, which would shift the heats. r²SCAN puts grey tin about 0.1 eV too low beside the metal, which raises a heat that is counted from it.", "Relaxing moves the nearest atoms: 12 Ru by 0.07 Å outwards on average. By the cell's stress and the host's bulk modulus, each atom of Sn would swell the crystal by 6.0 Å³, or 42% of a mean atom's volume. For the fixed cell's strain, 0.03 eV has been taken off its energy there. No moment was put on the solute.", "The remaining notes are on the crystal's structure and ground state.", "The crystal lies 131 meV per atom above another structure of this formula, one from the Materials Project in space group P6_3/mmc."]}, "run_times": {"this_property": ["Choice of a supercell: 4 s on 16 vCPUs (AMD EPYC).", "r²SCAN single point, 3 runs (4 atoms, 2,592 k-points): 16 to 19 s each on 4 vCPUs (AMD EPYC), summing to 53 s.", "r²SCAN single point, 6 runs (48 atoms): from 39 s (25 k-points, spin-polarised) to 2.4 min (6×6×6 k-mesh) on 16 vCPUs (AMD EPYC), summing to 8.0 min.", "r²SCAN relaxation in a fixed cell, 6 runs (48 atoms, 25 k-points): from 25 s (4 steps) to 51 s (5 steps) on 16 vCPUs (AMD EPYC), summing to 4.0 min.", "Together these used 3.3 vCPU-hours.", "Its runs, timed or not, include those on the perfect crystal, but not any shared ones behind its elements' energies and its competing phases."]}}